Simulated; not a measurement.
{"formula": "Cs2AgSb", "space_group": "Cmcm", "property": "relaxed structure and formation energy", "method": {"name": "r²SCAN+rVV10", "program": "dft"}, "notes": ["A learned potential took the relaxation's first steps, and DFT finished it. No distortion of lower symmetry was looked for, except any that an order of spins or orbitals brings, so the crystal may be unstable against one.", "The values with spin–orbit coupling rest on a further run, with no atom moved. All the others leave it out.", "The hull is built from a list of measured and predicted phases of these elements, in the same method. Most of those were relaxed by a learned potential and then loosely by DFT, which in a few left the potential's cell as it was.", "In our tests the cohesive energies of 22 transition metals missed by 0.4 eV per atom on average, and a compound carries its elements' errors in proportion.", "The formation energy is relative to bcc Cs, fcc Ag and rhombohedral Sb.", "Our list of phases has no other structure of this formula, so none was compared.", "The gap in r²SCAN+rVV10 is typically 20 to 30% too narrow, by our tests."], "values": {"formation_energy_eV_per_atom": -0.504, "energy_above_hull_meV_per_atom": 0, "cohesive_energy_eV_per_atom": 2.38, "band_gap_eV": 1.36, "gap_is_direct": false, "least_direct_gap_eV": 1.42, "density_g_per_cm3": 5.04, "volume_Å3_per_atom": 40.8, "magnetic_order": "none", "formation_energy_with_spin_orbit_eV_per_atom": -0.504, "band_gap_with_spin_orbit_eV": 1.35, "least_direct_gap_with_spin_orbit_eV": 1.41, "dimensions_of_bonding": 3, "is_polar": false, "nearest_neighbours_Å": {"Ag–Sb": 2.69, "Cs–Ag": 3.88}, "neighbours": {"Cs": "4 Ag (2 at 3.88 and 2 at 4.37 Å), 7 Cs at 3.90 to 4.61 Å and 4 Sb (1 at 3.90, 1 at 3.93 and 2 at 3.97 Å)", "Ag": "2 Sb at 2.69 Å (180° apart), 2 Ag at 3.36 Å and 8 Cs (4 at 3.88 and 4 at 4.37 Å)", "Sb": "2 Ag at 2.69 Å (77° apart) and 8 Cs (2 at 3.90, 2 at 3.93 and 4 at 3.97 Å)"}, "lowest_mixture_of_other_formulas": [{"formula": "Cs5AgSb2", "space_group": "R-3m", "share_of_atoms": 0.5, "formation_energy_eV_per_atom": -0.551, "structure_is_from": "Alexandria"}, {"formula": "Cs3Ag3Sb2", "space_group": "R-3m", "share_of_atoms": 0.5, "formation_energy_eV_per_atom": -0.42, "structure_is_from": "OQMD"}], "energy_above_that_mixture_meV_per_atom": -19}, "structure": {"cell": {"a": 11.53, "b": 8.424, "c": 6.721}, "sites": [["Cs", "8g", 0.169, 0.3454, 0.25], ["Ag", "4a", 0, 0, 0], ["Sb", "4c", 0, 0.7511, 0.25]], "relaxed_in": "r²SCAN+rVV10", "before_relaxation": {"source": "a calculated one from the Open Quantum Materials Database", "space_group": "Cmcm", "cell": {"a": 11.673, "b": 8.527, "c": 6.936}, "sites": [["Cs", "8g", 0.1685, 0.3446, 0.25], ["Ag", "4a", 0, 0, 0], ["Sb", "4c", 0, 0.755, 0.25]]}}, "notes_on_the_results": {"notes": ["The relaxed crystal is itself among the listed phases, one built by analogy with a form of K₂AgSb.", "No moments survive from a start with parallel spins.", "The band gap is indirect, from Γ to the zone-boundary point k = (0.5, 0.5, 0). The least direct gap lies at Γ. Here k is in the reciprocal axes of the conventional cell."], "on_the_method": {"known_error": "On compounds with a large volume per atom in our tests, it missed measured formation enthalpies by 0.06 eV per atom and volumes by 1.7% on average. Its competing phases and elements may have used any of our builds. Put on one zero, their energies agreed within 0.13 meV per atom in nine of ten, but about one magnetic run in fifty ended in another state."}}, "run_times": {"relaxation_and_ground_state": ["The learned potential PET-MAD, first guess at the structure, which DFT may not use (8 atoms): 11 s on 4 vCPUs (AMD EPYC).", "r²SCAN+rVV10 single point, 2 runs (8 atoms): 8 s (3×3×3 k-mesh) and 12 s (36 k-points, spin-polarised) on 4 vCPUs.", "r²SCAN+rVV10 relaxation (8 atoms, 36 k-points, 6 steps): 25 s on 4 vCPUs (Intel Xeon).", "r²SCAN+rVV10 relaxation (8 atoms, 144 k-points, 2 steps): 7 s on 16 vCPUs (Intel Xeon).", "r²SCAN+rVV10 single point with band energies (8 atoms, 36 k-points, bands at 59 k-points): 8 s on 16 vCPUs (AMD EPYC).", "r²SCAN+rVV10 single point with band energies (8 atoms, 36 k-points, bands at 21 k-points): 13 s on 4 vCPUs (Intel Xeon).", "r²SCAN+rVV10+SOC single point with band energies (8 atoms, 3×3×3 k-mesh, bands at 11 k-points): 12 s on 16 vCPUs (AMD EPYC).", "Together these used 12 vCPU-minutes."]}}